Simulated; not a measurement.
{"formula": "Al3O4F", "space_group": "Cc", "property": "orbital make-up of the electronic states", "method": {"name": "r²SCAN, with Löwdin's projections of the states", "program": "our DFT code", "known_error": "In our tests on 61 crystals, our DFT code and VASP agreed within 0.05 eV on a centre and 1 point on a share nine times in ten, but another choice of orbitals often changes a share by 10 to 60% of itself, and typically moves a centre by 0.1 eV, or by 0.3 for an early metal's d and 0.7 for a metal's p."}, "notes": ["Our DFT code projects the states on free atoms' orbitals, made orthogonal by Löwdin's method, and our own script averages over energy, so counts and shares are approximate.", "A shell's centre is the mean energy of the middle 80% of its filled states, over all its element's atoms, and its marks are the means around their 10% and 90% points. Its count includes its share of the bonds, so a formally empty shell has one too.", "What a shell has below the lowest energy that is counted, as in the 2s bands of N, O and F, is left out, so its count can be short.", "Energies are from the valence-band top, and states are counted down to −12 eV. A shell may have gaps between its marks, so its centre is a mean and needn't be a level. Weight in a distant band can pull a mark far out, and the centre too.", "The shares of the highest filled and the lowest empty state are means over any states that are degenerate with them. Those within 0.3 eV can differ, since a flatter band nearby can outweigh that state.", "The remaining notes are on the crystal's structure and ground state.", "The gap in r²SCAN is typically 20 to 30% too narrow, by our tests."], "caution": "Some of these results are doubtful; see the notes after them.", "values": {"filled_shells": {"Al 3p": {"electrons_per_atom": 0.6, "centre_eV": -4.09, "lower_mark_eV": -6.5, "upper_mark_eV": -1.7}, "O 2p": {"electrons_per_atom": 5.2, "centre_eV": -2.59, "lower_mark_eV": -5.6, "upper_mark_eV": -0.6}, "F 2p": {"electrons_per_atom": 5.6, "centre_eV": -5.67, "lower_mark_eV": -7.3, "upper_mark_eV": -3.2}}, "shares_within_0.3_eV_of_the_valence_band_top_percent": {"O 2p": 96, "F 2p": 1, "Al 3p": 1, "the rest": 2}, "shares_within_0.3_eV_of_the_conduction_band_bottom_percent": {"Al 3p": 9, "O 2p": 2, "the rest": 89}, "shares_of_the_highest_filled_state_percent": {"O 2p": 98, "Al 3p": 1, "the rest": 1}, "shares_of_the_lowest_empty_state_percent": {"Al 3p": 5, "the rest": 95}}, "structure": {"cell": {"a": 9.597, "b": 4.775, "c": 6.665, "beta": 110.49}, "sites": [["Al", "4a", 0, 0.006, 0], ["Al", "4a", 0.1029, 0.489, 0.2036], ["Al", "4a", 0.3559, 0.0183, 0.2694], ["O", "4a", 0.0619, 0.3396, 0.4364], ["O", "4a", 0.1775, 0.1646, 0.1465], ["O", "4a", 0.3996, 0.1667, 0.5461], ["O", "4a", 0.4828, 0.3096, 0.2388], ["F", "4a", 0.287, 0.3383, 0.8327]], "relaxed_in": "r²SCAN", "starting_structure": "a calculated one from the Alexandria database"}, "ground_state": {"method": "r²SCAN", "program": "our DFT code", "energy_above_hull_meV_per_atom": 74, "magnetic_order": "none"}, "notes_on_the_results": {"notes": ["The rest of the states lies in shells that aren't named, such as most elements' outer s, or in no orbital, as between the atoms. At the conduction-band bottom it is so large that the named shells are a poor description."]}, "run_times": {"this_property": ["Our DFT code, r²SCAN single point with density of states (16 atoms, 144 k-points, 1,521-point k-mesh for the density of states): 38 s on 16 vCPUs (AMD EPYC)."]}}